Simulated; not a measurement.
{"formula": "KMo3O9", "space_group": "C2/m", "property": "the band gap in LAK, TASK, mTASK or HLE17, semilocal stand-ins for a hybrid", "method": {"name": "a meta-GGA made for gaps, starting from the crystal as relaxed in r²SCAN+U (U = 2.7 eV on Mo)", "program": "VASP 6.6.1", "settings": {"functional": "mTASK"}, "in_general": "Each meta-GGA is self-consistent on the ground state's structure and magnetic order, without spin–orbit coupling. Against measured gaps, our mean signed errors for s–p semiconductors and for insulators over 4.5 eV were: TASK +0.1 and −0.5 eV, mTASK +0.4 and +0.5, LAK −0.2 and −2.4, HLE17 −0.3 and −1.7, and r²SCAN −0.6 and −2.5. All were low for oxides with empty d shells, and TASK averaged −0.7 in oxides and fluorides. VASP gives the levels, and our own scripts find the band edges. Any check in GPAW calls Libxc through a wrapper of our own for LAK and HLE17, and makes some of its PAW files afresh."}, "values": {"band_gap_in_mTASK_in_eV": null, "excess_of_the_least_direct_gap_over_the_band_gap_in_mTASK_in_eV": null}, "structure": {"cell": {"a": 14.634, "b": 7.666, "c": 6.409, "beta": 92.4}, "sites": [["K", "4i", 0.1909, 0, 0.8391], ["Mo", "4i", 0.3768, 0, 0.3616], ["Mo", "8j", 0.0604, 0.2399, 0.2665], ["O", "4g", 0, 0.2442, 0], ["O", "4i", 0.0374, 0, 0.2942], ["O", "4i", 0.2763, 0, 0.4856], ["O", "4i", 0.3481, 0, 0.102], ["O", "4i", 0.4609, 0, 0.6943], ["O", "8j", 0.0826, 0.2634, 0.5861], ["O", "8j", 0.1702, 0.2348, 0.1993]], "relaxed_in": "r²SCAN+U (U = 2.7 eV on Mo)", "starting_structure": "a measured one from the Crystallography Open Database"}, "notes_on_the_results": {"notes": ["Band gap in mTASK, by VASP, on the structure and in the magnetic order that r²SCAN+U gave: not settled, since the run in r²SCAN from which it starts did not keep the ground state's moments."]}, "run_times": {"this_calculation": ["VASP, r²SCAN starting ground state, with its SCF unconverged, 2 runs (26 atoms, 48 k-points, spin-polarised): 7.2 to 7.7 min each on 16 vCPUs."]}}